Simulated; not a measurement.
{"property": "capture of carriers at a defect's level", "host": "bixbyite Y₂O₃", "formula": "Y2O3", "space_group": "Ia-3", "defect": "Ti on a site of Y", "symbol": "Ti_Y", "level": "(+2/+1)", "lies_on": "site 2 of Y's 2 kinds (6 O at a mean 2.28 Å in the crystal)", "series": ["Capture at the levels of Ti_Y in bixbyite Y₂O₃", "Capture at the (+2/+1) level of Ti_Y in bixbyite Y₂O₃, alone and with a neighbouring defect", "Capture at the (+2/+1) level of defects on a site of Y in bixbyite Y₂O₃", "Capture at the (+2/+1) level of Ti on a cation's site, in several hosts"], "method": "Every value is calculated by DFT, and not measured, in our plane-wave PAW DFT code. Each is under its method's name: the screened hybrid HSE06; DD-r²SCAN, which is r²SCAN with a share of 1/ε∞ = 0.267 of unscreened exact exchange; the middle-range hybrid HISS; or plain r²SCAN, whose gap is too narrow. The cell has 160 sites, on r²SCAN's lattice, with one mean-value k-point and smooth cutoffs centred on 510 eV (HSE06 and HISS) and 540 eV (DD-r²SCAN and r²SCAN). Each charge's start came from a search of many sites, shapes and spins in r²SCAN and HSE06. HSE06 relaxed those starts. To find two states that a downhill path joins, one charge's structure is then given the other charge and relaxed. Each method relaxed both states at those spins, and followed each along the line through the minima, with closed shells kept unpolarised. Lower electronic states were searched for at both minima's structures, and not at the other points. The points take a looser SCF tolerance than the default, which moved a test's energy by under 0.2 meV. Where the carrier leaves its orbital on the defect, the difference of the two curves is extended as a straight line. Levels have Kumagai and Oba's correction (Phys. Rev. B 89, 195205), and count from that method's own band edges. The ions beyond the cell are added, as a second vibration that a point charge displaces, to the relaxation energies, Huang–Rhys factors, light, barriers and cross-sections. Cross-sections follow Alkauskas, Yan and Van de Walle (Phys. Rev. B 90, 075202), on each method's anharmonic curves. All take HSE06's electron–phonon coupling with the bands within 26 meV of the edge, uncorrected for the cell's charge, and a point charge's Sommerfeld factor at HSE06's harmonic mean mass. That analysis is by our own code. There is no spin–orbit coupling, dispersion term, vibrational entropy or narrowing of the gap by vibrations.", "lab_check": {"result": "This kind missed most of the marks that were set before it was compared with measurements. Only its levels passed. The figures are HSE06's, mostly for Si, Ge and GaN, and no gate oxide or silicon nitride was checked.", "levels": "Passed in HSE06 and DD-r²SCAN, and missed in the other two. 55 of 57 were found, and missed by 0.13 eV on average (10% of the gap), and by up to 0.67. DD-r²SCAN's missed by 0.13, HISS's by 0.18 and r²SCAN's by 0.28. Differences within a host missed by 0.14 eV, which is 90% of their mean size, though those over 0.2 eV had the right sign in 93% of pairs. The only three in oxides (Ga₂O₃ and ZnO) were all about 0.4 eV too shallow (34 to 71% of their depth). HSE06's gaps of GaN and AlN are 8% too narrow, and the other hybrids' 5 to 16% too wide. Oxides' gaps may be further off.", "relaxation_energies": "Missed. 20 were too large by 0.17 eV on average (53% of the measured mean), as an offset and not a factor, and the other hybrids' were larger still. In GaN about 0.07 eV of that comes from how the measured ones are defined. Changes within a host were good to 28%, and those over 0.1 eV had the right sign in 96% of pairs. Ten phonon energies were 37% too low, largely as they leave out the ions beyond the cell.", "light": "Missed. All 16 energies were too low, by 0.45 eV on average (17%; DD-r²SCAN's missed by 12% and HISS's by 11%) and by up to 1.3 in ZnO, though changes over 0.2 eV within a host all had the right sign. Ten widths in GaN were within 11% on average, but their order was unreliable.", "cross_sections": "Missed badly. 30 of 44 got a value. The 16 that release under three times their relaxation energy were off by a median factor of 10, and by up to 10⁵. The other 14 were off by a median factor of about 6,000, and by up to 10¹⁰ or more, nearly all too low, as were all 7 at attractive centres.", "barriers": "Missed. The cross-sections' own had a value for only 11, which missed by 0.02 eV on average, or as much as their size. Of the 16 classical barriers on the curves, 8 were under 0.1 eV, and the rest were 0.12 to 2.3 eV. So a high barrier or a small cross-section here doesn't show that the real capture is slow."}, "known_error": "A random sample, of 69 levels of 25 defects, was repeated in HSE06 in a cell about twice as large, at one k-point. In gaps over 2 eV the levels moved by 0.3% of the gap on average, the relaxation energies by 1.5% of their mean and the barriers by 5% of theirs. In narrower gaps those were 1.3%, 7% and 27%, the last mostly in a few cases. Cross-sections typically moved under twofold, but at worst by over 10⁵ (in Ge). By the later, fuller set of those repeats, about one in nine distances between the minima, and one in seven Huang–Rhys factors, moved by 10% or more. Searching 26 crossings in all coordinates changed their barriers by about 20% of their mean, and lowered 5 by over 0.1 eV. In a small cell, VASP's HSE06 repeated 172 sums of the two relaxation energies to 0.3% of their mean in the wider gaps, and to 0.5% in the narrower. In one more it ended in another electronic state, and was 55% higher. A barrier that rests on an extended curve is rough. Searching 47 defects again, with three times the random moves, found a state that was over 0.1 eV lower at 5 of their 154 stable charges (3%), all in oxides.", "definitions": "Q is the mass-weighted distance along the straight line from the higher charge's minimum (x = 0) to the lower's (x = 1). A charge's relaxation energy is its energy at the other's structure above its own minimum. Its phonon energy is from the cell's curvature along Q about that minimum, and its Huang–Rhys factor counts the phonons in its relaxation. A barrier on the curves is the least classical energy at which the two states meet, with the carrier at its band's edge. Tunnelling or a crossing off the line can make a real activation energy far lower, and a repulsive centre's field adds to it. Marcus's is (released − λ)²/4λ, for the mean relaxation energy λ, where the two are within twofold. A capture is inverted if it releases more than the final charge's relaxation energy. Light's energies are vertical ones, between the level and that band's edge. They're given where they lie in the gap and both charges keep the carrier on the defect, and don't show that it glows. A width is at half height, for a Gaussian. It takes one vibration along the line for all those in the cell, and so is narrower than they would give wherever soft and stiff ones both take part. A cross-section is for direct capture by many phonons alone, into one final structure, and is the coefficient over √(3kT/m), with the density-of-states mass. It leaves out capture through excited or hydrogen-like states, other vibrations, Auger capture and light, so a real one can be far larger. The carrier is taken to be in its band, though many oxides trap holes by themselves. A host's atom between the sites, with an empty site beside it, has sometimes just swung aside by about 1 Å, with its bonds whole. A small v is a vacancy.", "notes_with_values_in_HSE06_unless_they_name_another_method": ["In this host HSE06 traps a hole with no defect, about 0.13 eV from its band's edge. So a defect binds one only by as much as its level is deeper than that.", "Some of these results are doubtful; see the notes after them."], "band_gap_eV": {"HSE06": 5.66, "DD-r²SCAN": 6.82, "HISS": 6.42, "r²SCAN": 4.67}, "level_above_valence_band_eV": {"HSE06": 0.4, "DD-r²SCAN": 1.12, "HISS": 0.9, "r²SCAN": -0.29}, "distance_between_the_minima_u½Å": {"HSE06": 3.59, "DD-r²SCAN": 3.75, "HISS": 3.82, "r²SCAN": 3.16}, "longest_move_of_an_atom_Å": {"HSE06": 0.48, "DD-r²SCAN": 0.49, "HISS": 0.51, "r²SCAN": 0.43}, "part_of_each_relaxation_energy_from_ions_beyond_the_cell_eV": 0.29, "states": [{"charge": 2, "net_spin_μB": 1, "structure_in_HSE06": "One Ti lies on a 6-fold site of Y, with 5 O at 1.84 to 2.13 Å.", "relaxation_is_a_rough_one_from_an_extended_curve_in": "HSE06, DD-r²SCAN, HISS and r²SCAN", "relaxation_energy_eV": {"HSE06": 1.16, "DD-r²SCAN": 1.51, "HISS": 1.63, "r²SCAN": 0.86}, "phonon_energy_meV": {"HSE06": 29, "DD-r²SCAN": 30, "HISS": 31, "r²SCAN": 22}, "Huang_Rhys_factor": {"HSE06": 34.0, "DD-r²SCAN": 44.0, "HISS": 47.0, "r²SCAN": 29.0}}, {"charge": 1, "net_spin_μB": 0, "structure_in_HSE06": "One Ti lies on a 6-fold site of Y, with 6 O at 1.94 to 2.26 Å.", "relaxation_energy_eV": {"HSE06": 1.37, "DD-r²SCAN": 1.5, "HISS": 1.55, "r²SCAN": 1.08}, "phonon_energy_meV": {"HSE06": 30, "DD-r²SCAN": 31, "HISS": 31, "r²SCAN": 29}, "Huang_Rhys_factor": {"HSE06": 40.0, "DD-r²SCAN": 43.0, "HISS": 44.0, "r²SCAN": 31.0}}], "electron_capture": {"reaction": "Ti_Y(+2) + e⁻ → Ti_Y(+1)", "centre": "attractive", "energy_released_eV": {"HSE06": 5.26, "DD-r²SCAN": 5.69, "HISS": 5.52, "r²SCAN": 4.96}, "barrier_rests_on_an_extended_curve_in": "HSE06 and r²SCAN", "barrier_on_the_curves_eV": {"HSE06": "over 2.5", "DD-r²SCAN": "over 2.5", "HISS": "over 2.5", "r²SCAN": "over 2.5"}, "Marcus's_barrier_eV": {"HSE06": "over 2.5", "DD-r²SCAN": "over 2.5", "HISS": 2.43, "r²SCAN": "over 2.5"}, "emitted_light_eV": {"HSE06": 3.89, "DD-r²SCAN": 4.2, "HISS": 3.98, "r²SCAN": 3.88}, "its_width_at_0_K_eV": {"HSE06": 0.51, "DD-r²SCAN": 0.52, "HISS": 0.52, "r²SCAN": 0.49}, "doubts_on_the_cross_section": "In HSE06 the capture releases over three times its relaxation energy, where one vibration gives far too little, and other routes usually take over. An attractive centre often captures much faster through its hydrogen-like states.", "direct_multiphonon_cross_section_at_300_K_cm²": {"HSE06": "under 1e-24", "DD-r²SCAN": "under 1e-24", "HISS": "under 1e-24", "r²SCAN": "under 1e-24"}, "in_HSE06": {"coupling_eV_per_u½Å": 0.015, "coupling_taken_at": "Ti_Y(+2)", "Sommerfeld_factor_at_300_K": 18.0}}, "hole_capture": {"reaction": "Ti_Y(+1) + h⁺ → Ti_Y(+2)", "centre": "repulsive", "energy_released_eV": {"HSE06": 0.4, "DD-r²SCAN": 1.12, "HISS": 0.9, "r²SCAN": -0.29}, "barrier_rests_on_an_extended_curve_in": "DD-r²SCAN and r²SCAN", "barrier_on_the_curves_eV": {"DD-r²SCAN": 0.03}, "Marcus's_barrier_eV": {"HSE06": 0.15, "DD-r²SCAN": 0.02, "HISS": 0.08, "r²SCAN": 0.41}, "absorbed_light_that_frees_the_carrier_eV": {"HSE06": 1.77, "DD-r²SCAN": 2.62, "HISS": 2.45, "r²SCAN": 0.79}, "direct_multiphonon_cross_section_at_300_K_cm²": {"HSE06": 1.7e-21, "DD-r²SCAN": 3.7e-19, "HISS": 2.5e-20, "r²SCAN": "under 1e-24"}, "its_range_among_the_hybrids_in_decades": 2.3, "in_HSE06": {"coupling_eV_per_u½Å": 0.0088, "coupling_taken_at": "Ti_Y(+2)", "Sommerfeld_factor_at_300_K": 0.00023, "coefficient_at_300_K_cm³_per_s": 1.2e-14, "cross_section_cm²": {"150 K": 3.6e-24, "450 K": 2.8e-20}, "its_activation_energy_near_300_K_eV": 0.2}}, "agreement_between_methods": {"the_level_lies": {"in the gap's lower half": "HSE06, DD-r²SCAN and HISS", "outside the gap": "r²SCAN"}, "the_lower_barrier_on_the_curves_is": {"the hole's": "HSE06, DD-r²SCAN, HISS and r²SCAN"}, "the_electron's_capture_is": {"inverted": "HSE06, DD-r²SCAN, HISS and r²SCAN"}, "the_hole's_capture_is": {"not inverted": "HSE06, DD-r²SCAN, HISS and r²SCAN"}, "range_of_λ_among_the_hybrids_as_percent_of_its_mean": 22}, "atoms_in_HSE06": {"orbital_that_takes_the_carrier": "By Löwdin's projections at x = 0.5 and one k-point, which can make like atoms differ, it has 58% on O6 (mostly p), 9% on O2 (mostly p), 7% on O7 (mostly p) and 6% on O4 (mostly p), and 3% on the half of the atoms that is furthest from the defect.", "bonds_and_near_distances_that_change_most_Å_from_+2_to_+1": ["O6–Ti1 2.933 → 2.256", "Y4–O2 2.516 → 2.380", "Y3–O3 2.510 → 2.379", "O5–Ti1 2.135 → 2.256", "Y2–O6 2.355 → 2.248", "Y1–O2 2.535 → 2.430"], "columns": "atom | place at x = 0, in Å from the defect's middle | move to x = 1, in Å | moments at x = 0 and 1, in μB | Bader charges likewise", "nearest_atoms": ["Ti1 | 0.00 0.00 0.00 | 0.09 -0.14 0.12 | -0.01 0.00 | 2.37 2.40", "O1 | -1.37 0.82 -0.92 | 0.07 -0.05 0.03 | 0.00 0.00 | -1.36 -1.40", "O2 | 0.77 -1.36 -1.09 | -0.02 -0.01 -0.17 | 0.05 0.00 | -1.37 -1.40", "O3 | 0.79 0.97 1.48 | -0.04 0.12 0.02 | 0.03 0.00 | -1.40 -1.41", "O4 | -1.18 -1.07 1.13 | -0.12 0.02 -0.01 | 0.04 0.00 | -1.40 -1.40", "O5 | 1.28 1.29 -1.12 | 0.08 -0.03 0.02 | 0.00 0.00 | -1.45 -1.45", "O6 | 1.61 -1.90 1.56 | -0.25 0.35 -0.21 | 0.77 0.00 | -0.92 -1.45", "Y1 | 2.44 -0.10 -2.52 | -0.01 -0.03 0.01 | 0.00 0.00 | 2.25 2.25", "Y2 | 2.46 -0.11 2.83 | -0.04 -0.04 -0.09 | 0.01 0.00 | 2.25 2.25", "Y3 | -0.26 2.85 2.77 | 0.01 0.00 -0.01 | 0.00 0.00 | 2.23 2.24", "Y4 | -0.26 -3.15 -2.52 | 0.01 0.02 0.01 | 0.00 0.00 | 2.23 2.24", "O7 | 3.45 -3.92 1.38 | 0.01 -0.01 0.01 | 0.08 0.00 | -1.44 -1.49"]}, "curves_in_HSE06": {"columns": "x | Q in u½Å | the cell's energy in eV above its own minimum, of Ti_Y(+2) | of Ti_Y(+1). Brackets mark a point that the curve leaves out, as one charge's electrons are changing their state there or before it, and a dash one that wasn't obtained.", "points": ["-1.31 | -4.69 | 2.599 | (6.201)", "-0.97 | -3.49 | 1.407 | 4.410", "-0.65 | -2.35 | 0.614 | 3.024", "-0.35 | -1.25 | 0.165 | 1.972", "0.00 | 0.00 | 0.000 | 1.082", "0.25 | 0.90 | 0.076 | 0.617", "0.50 | 1.79 | 0.279 | 0.284", "0.75 | 2.69 | 0.544 | 0.075", "1.00 | 3.59 | (0.673) | 0.000", "1.35 | 4.83 | (0.848) | 0.197", "1.58 | 5.68 | (1.297) | 0.674", "1.78 | 6.39 | – | 1.486", "1.95 | 7.00 | – | 2.698"]}, "host_crystal": {"primitive_cell_Å": ["5.3045 5.3045 5.3045", "5.3045 -5.3045 -5.3045", "-5.3045 5.3045 -5.3045"], "supercell_matrix": [[-1, 1, 0], [0, -1, 1], [1, 2, 1]], "nearest_image_Å": 15, "means_over_directions_in_r²SCAN": {"optical_permittivity": 3.75, "static_permittivity": 12.8, "mean_longitudinal_optical_phonon_meV": 74}, "masses_of_one_band_and_valley_in_HSE06": {"electron": {"density_of_states": 0.52, "harmonic_mean": 0.52}, "hole": {"density_of_states": 2.9, "harmonic_mean": 2.5}}}, "notes_on_the_results": {"notes_with_values_in_HSE06_unless_they_name_another_method": ["This Ti_Y(+1) lies 0.03 eV above the lowest that was found at that charge, which lies on site 1 of Y's 2 kinds (6 O at a mean 2.28 Å in the crystal). The level between the two charges' lowest states, which needs a change of site, is at 0.37 eV from the valence band's edge.", "In r²SCAN the level lies outside the gap, so one of the two charges would give up its carrier to a band.", "With no defect, this host traps two holes in HSE06 as an O–O bond, and this level is little deeper than that, if at all. "]}, "run_times": ["HSE06 relaxation and search for lower electronic states in our DFT code, 3 runs (160 atoms): 33 to 49 s each on one H100.", "HSE06 in our DFT code: both charges' relaxations, the points of both curves, and the searches for lower electronic states (160 atoms): 263 s on one H100.", "HSE06 relaxation of the perfect supercell, and band edges in the primitive cell, in our DFT code (160 atoms): 20 s on one H200.", "HSE06 electron–phonon couplings with the band edges in our DFT code (160 atoms): 211 s on one H100.", "DD-r²SCAN in our DFT code: both charges' relaxations, the points of both curves, and the searches for lower electronic states (160 atoms): 361 s on one H100.", "DD-r²SCAN relaxation of the perfect supercell, and band edges in the primitive cell, in our DFT code (160 atoms): 20 s on one H200.", "HISS in our DFT code: both charges' relaxations, the points of both curves, and the searches for lower electronic states (160 atoms): 341 s on one H100.", "HISS relaxation of the perfect supercell, and band edges in the primitive cell, in our DFT code (160 atoms): 37 s on one H200.", "r²SCAN in our DFT code: both charges' relaxations, the points of both curves, and the searches for lower electronic states (160 atoms): 1,365 s on 32 vCPUs (AMD EPYC 9755).", "r²SCAN relaxation of the perfect supercell, and band edges in the primitive cell, in our DFT code (160 atoms): 18 s on 32 vCPUs (AMD EPYC)."]}